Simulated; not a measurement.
{"material": "MgGa₂ on AlN(0001)", "family": "contacts to nitride semiconductors", "design": {"semiconductor": "AlN", "face": "(0001)", "contact": "MgGa2"}, "name": "MgGa₂ on AlN(0001)", "semiconductor": "AlN", "semiconductor_face": "(0001)", "contact": "MgGa2", "contact_structure": "relaxed from COD 1523559", "contact_space_group": "P6_3/mmc", "spin": "none, so any magnetic order is left out", "terminating_element": null, "segregated_element": null, "method": "Periodic cells of alternating semiconductor and contact, each with two interfaces and its own orientation of the contact, which takes the strain. The learned potential PET-MAD chose each cell's endings and arrangement. Our DFT code then relaxed all but the semiconductor's middle in r²SCAN (PAW, 480 eV). A barrier joins r²SCAN's Fermi level to the bulk's HSE06 band edges through the electrostatic potential in that middle, with spin–orbit coupling in the valence edge. It is the named face's, and the interface energy is the mean of that face's and the opposite one's. The interface energy is against the bulk semiconductor and the strained contact, whose strain energy is the learned potential's, at the chemical potentials given, which are in the middle of any range that is left free, and against the pure element for any added atoms. That with no reservoir has each cell at the potentials that favour it least, of those that the two crystals allow. A relaxation has settled once its forces are under 0.12 eV/Å and the next step promises under 0.03 eV, or once they are under 0.35 eV/Å and two steps have gained under 0.03 eV.", "check_against_measurements": {"summary": "This method failed its comparison with measurements on such contacts. Against published electron barriers of 13 contacts on GaN and AlN, it was 1.16 eV off (root mean square), though studies of n-type and p-type layers differ by more than that among themselves. Within one study, the difference between two contacts was 1.00 eV off, which is worse than the 0.42 eV of predicting none. AlGaN₂, BN, most compounds and interface energies are unchecked. That comparison came before the search was made to favour stoichiometric faces, and a rerun of most of its cases was still worse than predicting none. The calculated gaps of GaN and AlN are 3.15 and 5.61 eV, against a measured 3.43 (Liu et al., MRS Proceedings) and 6.02 (Physical Review B 82, 075208, 2010). So these values are this method's, and aren't known to be a real contact's.", "properties": {}}, "notes": ["on this polar face the barrier is rough, as the potential's slope in the semiconductor's middle is followed in a straight line to the face", "every interface is clean and at 0 K; the search lets the outer 3 to 4 Å of each crystal mix, which for a reactive metal can take up most or all of the contact, as that may be only 11 Å thick", "the search is short and can miss the lowest arrangement, and the barriers have no image lowering or band bending", "the k-mesh is shifted to leave out the zone's centre, so states at a band's very edge aren't sampled; a negative barrier means that the Fermi level lies in the band, and its size is rough", "VASP supplied the band edges' small steps from the k-mesh to the true extrema, and the spin–orbit shift", "in choosing the cells, any more or less N than a stoichiometric face has was priced at whichever end of the semiconductor's range of chemical potentials favours it least", "the search could add or remove outer atoms, so the element that meets the contact needn't be the one that usually ends this face"], "electron_barrier_eV": 2.45, "hole_barrier_eV": 3.16, "hse06_band_gap_eV": 5.61, "interface_energy_J_per_m2": 1.52, "interface_energy_with_no_reservoir_J_per_m2": 1.62, "values_are": "means over the cells", "cells_without_a_result": 0, "barrier_standard_error_eV": 0.19, "barrier_standard_error_is": "from the 0.27 eV by which such a contact's cells usually scatter", "chemical_potentials_against_the_elements_eV": {"Al": -1.63, "N": -1.63, "Mg": -0.22, "Ga": -0.11}, "cells": [{"contact_face": "(0001)", "contact_strains_percent": [-4.0, -4.0], "area_angstrom2": 58.5, "formula": "Al63Ga32Mg17N63", "electron_barrier_eV": 2.55, "hole_barrier_eV": 3.06, "interface_energy_J_per_m2": 1.31, "rough_electron_barrier_at_the_opposite_face_eV": 2.32, "k_mesh": [4, 4, 1], "largest_force_eV_per_angstrom": 0.053, "relaxation_settled": true, "thickest_mixed_layer_angstrom": 0.0, "contact_atoms": 49, "contact_atoms_over_3.6_angstrom_from_the_semiconductors": 33, "structure_from_the_learned_potential": {"lattice_angstrom": [[-1.553, 8.069, 0.0], [-6.212, -5.38, 0.0], [-0.75, -4.027, 38.174]], "species": ["Ga", "Ga", "Ga", "Ga", "Ga", "Ga", "Ga", "Ga", "Mg", "Mg", "Mg", "Mg", "Mg", "N", "N", "N", "N", "N", "N", "N", "Al", "Al", "Al", "Al", "Al", "Al", "Al", "N", "N", "N", "N", "N", "N", "N", "Al", "Al", "Al", "Al", "Al", "Al", "Al", "N", "N", "N", "N", "N", "N", "N", "Al", "Al", "Al", "Al", "Al", "Al", "Al", "N", "N", "N", "N", "N", "N", "N", "Al", "Al", "Al", "Al", "Al", "Al", "Al", "N", "N", "N", "N", "N", "N", "N", "Al", "Al", "Al", "Al", "Al", "Al", "Al", "N", "N", "N", "N", "N", "N", "N", "Al", "Al", "Al", "Al", "Al", "Al", "Al", "N", "N", "N", "N", "N", "N", "N", "Al", "Al", "Al", "Al", "Al", "Al", "Al", "N", "N", "N", "N", "N", "N", "N", "Al", "Al", "Al", "Al", "Al", "Al", "Al", "N", "N", "N", "N", "N", "N", "N", "Al", "Al", "Al", "Al", "Al", "Al", "Al", "Ga", "Ga", "Ga", "Ga", "Ga", "Ga", "Ga", "Ga", "Mg", "Mg", "Mg", "Mg", "Ga", "Ga", "Ga", "Ga", "Ga", "Ga", "Ga", "Ga", "Mg", "Mg", "Mg", "Mg", "Ga", "Ga", "Ga", "Ga", "Ga", "Ga", "Ga", "Ga", "Mg", "Mg", "Mg", "Mg"], "cartesian_positions_angstrom": [[-1.657, 0.885, -14.793], [-2.29, 5.153, -14.343], [-4.812, -1.942, -14.152], [-5.366, 2.11, -14.532], [-4.622, 4.406, -13.912], [-1.535, 7.427, -13.788], [-3.833, 0.298, -13.805], [-1.002, 3.081, -13.799], [-6.25, 0.021, -12.375], [-3.128, -1.788, -11.742], [-6.213, 3.555, -11.761], [-3.084, 3.593, -11.739], [-1.546, 0.898, -11.794], [-6.194, -5.28, -10.33], [-3.026, -0.069, -10.348], [-1.65, 2.651, -10.338], [-4.675, 2.734, -10.337], [-3.142, 5.338, -10.339], [-4.608, -2.705, -10.334], [-6.217, 0.001, -10.309], [-1.543, 4.483, -9.69], [-6.216, 1.783, -9.688], [-4.669, -0.89, -9.697], [-6.224, -3.499, -9.655], [-1.467, -0.931, -9.657], [-3.177, 1.73, -9.658], [-4.66, 4.479, -9.56], [-1.556, 4.477, -7.801], [-6.214, 1.796, -7.799], [-4.653, -0.896, -7.805], [-6.216, -3.561, -7.78], [-1.529, -0.907, -7.782], [-3.126, 1.774, -7.783], [-4.658, 4.481, -7.716], [-6.212, -0.001, -7.184], [-6.203, -5.366, -7.174], [-1.57, 2.689, -7.174], [-3.099, -0.016, -7.174], [-4.667, 2.676, -7.148], [-3.091, 5.377, -7.148], [-4.665, -2.676, -7.15], [-4.662, -2.685, -5.271], [-6.212, -0.001, -5.292], [-3.102, -0.006, -5.286], [-4.662, 2.683, -5.27], [0.002, 0.005, -5.286], [-1.56, 2.687, -5.286], [-3.099, 5.378, -5.27], [-6.215, -3.584, -4.673], [-1.549, 4.479, -4.671], [-4.659, -0.893, -4.671], [-6.216, 1.79, -4.672], [-1.548, -0.896, -4.672], [-3.108, 1.788, -4.672], [-4.659, 4.482, -4.672], [-6.212, -3.586, -2.781], [-1.553, 4.483, -2.781], [-4.659, -0.897, -2.781], [-6.212, 1.793, -2.781], [-1.553, -0.897, -2.781], [-3.106, 1.793, -2.781], [-4.659, 4.483, -2.781], [-4.659, -2.69, -2.193], [-6.212, 0.0, -2.193], [-3.106, 0.0, -2.193], [-4.659, 2.69, -2.193], [0.0, 0.0, -2.193], [-1.553, 2.69, -2.193], [-3.106, 5.38, -2.193], [-4.659, -2.69, -0.294], [-6.212, 0.0, -0.294], [-3.106, 0.0, -0.294], [-4.659, 2.69, -0.294], [0.0, 0.0, -0.294], [-1.553, 2.69, -0.294], [-3.106, 5.38, -0.294], [-6.212, -3.586, 0.294], [-1.553, 4.483, 0.294], [-4.659, -0.897, 0.294], [-6.212, 1.793, 0.294], [-1.553, -0.897, 0.294], [-3.106, 1.793, 0.294], [-4.659, 4.483, 0.294], [-6.212, -3.586, 2.193], [-1.553, 4.483, 2.193], [-4.659, -0.897, 2.193], [-6.212, 1.793, 2.193], [-1.553, -0.897, 2.193], [-3.106, 1.793, 2.193], [-4.659, 4.483, 2.193], [-4.659, -2.69, 2.781], [-6.212, 0.0, 2.781], [-3.106, 0.0, 2.781], [-4.659, 2.69, 2.781], [0.0, 0.0, 2.781], [-1.553, 2.69, 2.781], [-3.106, 5.38, 2.781], [-4.656, -2.688, 4.692], [-6.215, 0.001, 4.692], [-3.102, 0.0, 4.69], [-4.659, 2.69, 4.688], [-0.002, -0.003, 4.69], [-1.552, 2.687, 4.692], [-3.107, 5.383, 4.69], [-6.208, -3.59, 5.257], [-1.559, 4.482, 5.258], [-4.657, -0.891, 5.257], [-6.212, 1.797, 5.262], [-1.553, -0.896, 5.271], [-3.109, 1.792, 5.261], [-4.656, 4.481, 5.261], [-6.195, -3.592, 7.172], [-4.66, -0.878, 7.172], [-1.567, 4.475, 7.173], [-3.111, 1.796, 7.178], [-4.657, 4.479, 7.178], [-6.208, 1.799, 7.179], [-1.552, -0.895, 7.199], [-1.543, 2.673, 7.712], [-6.232, 0.003, 7.714], [-4.647, -2.67, 7.714], [-3.106, 0.011, 7.752], [-7.757, 2.688, 7.752], [-3.114, 5.376, 7.752], [-4.658, 2.692, 7.752], [-1.51, 2.627, 9.625], [-6.29, -0.004, 9.627], [-4.624, -2.619, 9.628], [-7.74, 2.683, 9.693], [-3.113, 0.027, 9.691], [-3.126, 5.364, 9.692], [-4.659, 2.691, 9.707], [-1.59, 4.409, 10.205], [-4.709, -0.827, 10.208], [-6.13, -3.576, 10.203], [-1.556, -0.894, 10.27], [-3.086, 1.818, 10.271], [-6.204, 1.766, 10.272], [-4.689, 4.491, 10.278], [-5.178, 0.43, 12.578], [-2.44, 3.381, 12.57], [-4.791, -3.823, 12.577], [-1.581, -0.89, 12.787], [-6.202, -1.808, 12.871], [-6.963, 1.958, 13.257], [-4.132, 5.016, 13.283], [-2.91, 1.094, 13.281], [-0.54, 1.35, 14.628], [-3.993, -1.154, 14.629], [-1.641, 5.146, 14.652], [-4.7, 2.699, 14.676], [-4.098, 4.996, 16.223], [-7.0, 2.009, 16.201], [-2.941, 1.085, 16.19], [-6.192, -1.844, 16.343], [-2.377, 3.371, 16.998], [-5.238, 0.386, 16.828], [-1.619, -0.883, 16.963], [-4.789, -3.8, 16.996], [-4.621, 2.576, 18.458], [-1.353, 5.525, 18.39], [-3.985, -1.534, 18.438], [-0.944, 1.442, 18.456], [-2.308, 3.392, 19.923], [-5.301, 0.355, 20.067], [-1.677, -0.88, 19.844], [-4.747, -3.78, 19.899], [-4.036, 4.974, 20.682], [-7.061, 2.04, 20.472], [-3.004, 1.122, 20.606], [-6.15, -1.904, 20.736], [-4.93, 2.556, 22.259], [-1.465, 5.355, 22.258], [-3.811, -1.03, 22.234], [-0.666, 1.116, 22.218]]}, "structure_relaxed_in_r2scan": {"lattice_angstrom": [[-1.553, 8.069, 0.0], [-6.212, -5.38, 0.0], [-0.746, -4.046, 38.225]], "species": ["Ga", "Ga", "Ga", "Ga", "Ga", "Ga", "Ga", "Ga", "Mg", "Mg", "Mg", "Mg", "Mg", "N", "N", "N", "N", "N", "N", "N", "Al", "Al", "Al", "Al", "Al", "Al", "Al", "N", "N", "N", "N", "N", "N", "N", "Al", "Al", "Al", "Al", "Al", "Al", "Al", "N", "N", "N", "N", "N", "N", "N", "Al", "Al", "Al", "Al", "Al", "Al", "Al", "N", "N", "N", "N", "N", "N", "N", "Al", "Al", "Al", "Al", "Al", "Al", "Al", "N", "N", "N", "N", "N", "N", "N", "Al", "Al", "Al", "Al", "Al", "Al", "Al", "N", "N", "N", "N", "N", "N", "N", "Al", "Al", "Al", "Al", "Al", "Al", "Al", "N", "N", "N", "N", "N", "N", "N", "Al", "Al", "Al", "Al", "Al", "Al", "Al", "N", "N", "N", "N", "N", "N", "N", "Al", "Al", "Al", "Al", "Al", "Al", "Al", "N", "N", "N", "N", "N", "N", "N", "Al", "Al", "Al", "Al", "Al", "Al", "Al", "Ga", "Ga", "Ga", "Ga", "Ga", "Ga", "Ga", "Ga", "Mg", "Mg", "Mg", "Mg", "Ga", "Ga", "Ga", "Ga", "Ga", "Ga", "Ga", "Ga", "Mg", "Mg", "Mg", "Mg", "Ga", "Ga", "Ga", "Ga", "Ga", "Ga", "Ga", "Ga", "Mg", "Mg", "Mg", "Mg"], "cartesian_positions_angstrom": [[-1.657, 0.921, -14.838], [-2.269, 5.164, -14.416], [-4.787, -1.879, -14.232], [-5.385, 2.157, -14.537], [-4.63, 4.406, -13.903], [-1.599, 7.398, -13.716], [-3.833, 0.322, -13.765], [-0.987, 3.043, -13.775], [-6.256, 0.019, -12.371], [-3.115, -1.788, -11.777], [-6.215, 3.549, -11.791], [-3.086, 3.592, -11.771], [-1.552, 0.908, -11.808], [-6.19, -5.276, -10.276], [-3.022, -0.068, -10.302], [-1.651, 2.653, -10.293], [-4.675, 2.731, -10.302], [-3.138, 5.341, -10.306], [-4.609, -2.699, -10.305], [-6.217, 0.001, -10.279], [-1.547, 4.481, -9.687], [-6.217, 1.788, -9.684], [-4.662, -0.889, -9.699], [-6.223, -3.498, -9.649], [-1.466, -0.927, -9.651], [-3.175, 1.733, -9.65], [-4.661, 4.481, -9.569], [-1.556, 4.479, -7.777], [-6.213, 1.796, -7.774], [-4.654, -0.895, -7.783], [-6.215, -3.558, -7.754], [-1.53, -0.907, -7.756], [-3.126, 1.776, -7.756], [-4.659, 4.482, -7.702], [-6.211, -0.001, -7.188], [-6.203, -5.365, -7.181], [-1.569, 2.69, -7.178], [-3.098, -0.016, -7.179], [-4.667, 2.677, -7.154], [-3.091, 5.378, -7.154], [-4.664, -2.674, -7.156], [-4.66, -2.684, -5.262], [-6.212, -0.001, -5.281], [-3.102, -0.007, -5.275], [-4.662, 2.686, -5.261], [0.004, 0.007, -5.276], [-1.561, 2.689, -5.275], [-3.1, 5.378, -5.261], [-6.215, -3.582, -4.682], [-1.549, 4.48, -4.68], [-4.659, -0.893, -4.679], [-6.215, 1.791, -4.68], [-1.547, -0.896, -4.682], [-3.108, 1.788, -4.681], [-4.659, 4.483, -4.68], [-6.212, -3.586, -2.781], [-1.553, 4.483, -2.781], [-4.659, -0.897, -2.781], [-6.212, 1.793, -2.781], [-1.553, -0.897, -2.781], [-3.106, 1.793, -2.781], [-4.659, 4.483, -2.781], [-4.659, -2.69, -2.193], [-6.212, 0.0, -2.193], [-3.106, 0.0, -2.193], [-4.659, 2.69, -2.193], [0.0, 0.0, -2.193], [-1.553, 2.69, -2.193], [-3.106, 5.38, -2.193], [-4.659, -2.69, -0.294], [-6.212, 0.0, -0.294], [-3.106, 0.0, -0.294], [-4.659, 2.69, -0.294], [0.0, 0.0, -0.294], [-1.553, 2.69, -0.294], [-3.106, 5.38, -0.294], [-6.212, -3.586, 0.294], [-1.553, 4.483, 0.294], [-4.659, -0.897, 0.294], [-6.212, 1.793, 0.294], [-1.553, -0.897, 0.294], [-3.106, 1.793, 0.294], [-4.659, 4.483, 0.294], [-6.212, -3.586, 2.193], [-1.553, 4.483, 2.193], [-4.659, -0.897, 2.193], [-6.212, 1.793, 2.193], [-1.553, -0.897, 2.193], [-3.106, 1.793, 2.193], [-4.659, 4.483, 2.193], [-4.659, -2.69, 2.781], [-6.212, 0.0, 2.781], [-3.106, 0.0, 2.781], [-4.659, 2.69, 2.781], [0.0, 0.0, 2.781], [-1.553, 2.69, 2.781], [-3.106, 5.38, 2.781], [-4.658, -2.688, 4.68], [-6.217, -0.001, 4.68], [-3.104, 0.0, 4.68], [-4.66, 2.689, 4.678], [-0.002, -0.004, 4.68], [-1.552, 2.685, 4.679], [-3.109, 5.38, 4.681], [-6.207, -3.592, 5.268], [-1.56, 4.478, 5.268], [-4.66, -0.892, 5.267], [-6.212, 1.794, 5.272], [-1.554, -0.898, 5.281], [-3.108, 1.793, 5.272], [-4.66, 4.48, 5.272], [-6.194, -3.596, 7.166], [-4.664, -0.878, 7.164], [-1.571, 4.467, 7.166], [-3.108, 1.795, 7.17], [-4.665, 4.478, 7.172], [-6.21, 1.791, 7.171], [-1.555, -0.899, 7.19], [-1.539, 2.665, 7.746], [-6.24, -0.004, 7.742], [-4.651, -2.668, 7.743], [-3.111, 0.011, 7.774], [-7.755, 2.683, 7.775], [-3.119, 5.368, 7.772], [-4.66, 2.686, 7.774], [-1.497, 2.618, 9.639], [-6.304, -0.016, 9.631], [-4.634, -2.609, 9.636], [-7.735, 2.671, 9.685], [-3.118, 0.032, 9.682], [-3.14, 5.354, 9.68], [-4.659, 2.685, 9.691], [-1.608, 4.404, 10.242], [-4.712, -0.812, 10.246], [-6.116, -3.598, 10.251], [-1.562, -0.902, 10.27], [-3.086, 1.823, 10.319], [-6.194, 1.756, 10.318], [-4.705, 4.479, 10.305], [-5.213, 0.438, 12.582], [-2.422, 3.364, 12.569], [-4.735, -3.848, 12.578], [-1.611, -0.899, 12.76], [-6.143, -1.803, 12.972], [-6.985, 2.021, 13.343], [-4.08, 5.033, 13.428], [-2.932, 1.112, 13.34], [-0.541, 1.399, 14.666], [-3.982, -1.108, 14.705], [-1.574, 5.159, 14.701], [-4.704, 2.716, 14.758], [-4.033, 5.018, 16.267], [-7.004, 2.074, 16.253], [-2.946, 1.102, 16.258], [-6.156, -1.812, 16.396], [-2.34, 3.347, 17.07], [-5.27, 0.416, 16.938], [-1.615, -0.874, 17.012], [-4.742, -3.773, 17.059], [-4.597, 2.603, 18.512], [-1.387, 5.546, 18.446], [-3.953, -1.511, 18.48], [-0.917, 1.42, 18.488], [-2.294, 3.366, 19.938], [-5.317, 0.376, 20.065], [-1.648, -0.874, 19.898], [-4.728, -3.744, 19.922], [-3.996, 4.998, 20.714], [-7.041, 2.102, 20.544], [-2.997, 1.132, 20.659], [-6.142, -1.857, 20.749], [-4.905, 2.584, 22.281], [-1.46, 5.371, 22.272], [-3.823, -1.026, 22.24], [-0.637, 1.166, 22.243]]}}, {"contact_face": "(10-10)", "contact_strains_percent": [2.4, -4.0], "area_angstrom2": 58.5, "formula": "Al63Ga26Mg18N63", "electron_barrier_eV": 2.34, "hole_barrier_eV": 3.27, "interface_energy_J_per_m2": 1.74, "rough_electron_barrier_at_the_opposite_face_eV": 1.14, "k_mesh": [4, 4, 1], "largest_force_eV_per_angstrom": 0.102, "relaxation_settled": true, "thickest_mixed_layer_angstrom": 0.0, "contact_atoms": 44, "contact_atoms_over_3.6_angstrom_from_the_semiconductors": 30, "structure_from_the_learned_potential": {"lattice_angstrom": [[-1.553, 8.069, 0.0], [-6.212, -5.38, 0.0], [0.27, -4.04, 36.925]], "species": ["Ga", "Ga", "Ga", "Ga", "Ga", "Ga", "Mg", "Mg", "Mg", "Mg", "Mg", "Mg", "N", "N", "N", "N", "N", "N", "N", "Al", "Al", "Al", "Al", "Al", "Al", "Al", "N", "N", "N", "N", "N", "N", "N", "Al", "Al", "Al", "Al", "Al", "Al", "Al", "N", "N", "N", "N", "N", "N", "N", "Al", "Al", "Al", "Al", "Al", "Al", "Al", "N", "N", "N", "N", "N", "N", "N", "Al", "Al", "Al", "Al", "Al", "Al", "Al", "N", "N", "N", "N", "N", "N", "N", "Al", "Al", "Al", "Al", "Al", "Al", "Al", "N", "N", "N", "N", "N", "N", "N", "Al", "Al", "Al", "Al", "Al", "Al", "Al", "N", "N", "N", "N", "N", "N", "N", "Al", "Al", "Al", "Al", "Al", "Al", "Al", "N", "N", "N", "N", "N", "N", "N", "Al", "Al", "Al", "Al", "Al", "Al", "Al", "N", "N", "N", "N", "N", "N", "N", "Al", "Al", "Al", "Al", "Al", "Al", "Al", "Ga", "Ga", "Ga", "Ga", "Mg", "Mg", "Mg", "Mg", "Ga", "Ga", "Ga", "Ga", "Mg", "Mg", "Mg", "Mg", "Ga", "Ga", "Ga", "Ga", "Ga", "Ga", "Ga", "Ga", "Mg", "Mg", "Mg", "Mg", "Ga", "Ga", "Ga", "Ga"], "cartesian_positions_angstrom": [[-5.363, -0.535, -14.097], [-3.092, 1.97, -14.012], [-5.695, 2.378, -14.142], [-1.8, 4.354, -14.014], [-5.856, -3.462, -14.112], [-1.736, -1.434, -14.129], [-1.58, 6.218, -11.947], [-1.6, 0.723, -12.077], [-3.078, 3.615, -11.772], [-4.597, 0.848, -11.892], [-6.176, -1.838, -11.852], [-6.243, 3.636, -11.809], [-0.01, -0.023, -10.432], [-6.192, -0.006, -10.394], [-4.661, 2.718, -10.415], [-1.554, 2.712, -10.364], [-4.725, -2.737, -10.362], [-3.108, 0.058, -10.381], [-3.049, 5.333, -10.353], [-1.596, -0.93, -9.717], [-4.61, -0.927, -9.694], [-4.662, 4.541, -9.676], [-6.209, 1.782, -9.662], [-3.094, 1.802, -9.636], [-6.257, -3.61, -9.63], [-1.523, 4.489, -9.603], [-1.557, -0.9, -7.836], [-6.211, 1.794, -7.812], [-4.651, -0.903, -7.823], [-4.661, 4.491, -7.812], [-6.228, -3.603, -7.783], [-3.11, 1.805, -7.787], [-1.536, 4.481, -7.762], [-3.104, -0.002, -7.172], [-4.664, -2.693, -7.167], [-3.106, 5.383, -7.166], [-4.663, 2.701, -7.161], [-1.564, 8.055, -7.162], [-6.193, -0.001, -7.156], [-1.556, 2.688, -7.136], [-4.661, -2.691, -5.295], [-6.204, 0.002, -5.288], [-3.105, -0.002, -5.298], [-4.662, 2.692, -5.292], [-0.002, -0.007, -5.292], [-1.554, 2.688, -5.274], [-3.108, 5.381, -5.294], [-6.211, -3.59, -4.664], [-1.552, 4.486, -4.665], [-4.656, -0.899, -4.665], [-6.212, 1.793, -4.664], [-1.555, -0.898, -4.664], [-3.109, 1.791, -4.665], [-4.66, 4.484, -4.666], [-6.212, -3.586, -2.781], [-1.553, 4.483, -2.781], [-4.659, -0.897, -2.781], [-6.212, 1.793, -2.781], [-1.553, -0.897, -2.781], [-3.106, 1.793, -2.781], [-4.659, 4.483, -2.781], [-4.659, -2.69, -2.193], [-6.212, 0.0, -2.193], [-3.106, 0.0, -2.193], [-4.659, 2.69, -2.193], [0.0, 0.0, -2.193], [-1.553, 2.69, -2.193], [-3.106, 5.38, -2.193], [-4.659, -2.69, -0.294], [-6.212, 0.0, -0.294], [-3.106, 0.0, -0.294], [-4.659, 2.69, -0.294], [0.0, 0.0, -0.294], [-1.553, 2.69, -0.294], [-3.106, 5.38, -0.294], [-6.212, -3.586, 0.294], [-1.553, 4.483, 0.294], [-4.659, -0.897, 0.294], [-6.212, 1.793, 0.294], [-1.553, -0.897, 0.294], [-3.106, 1.793, 0.294], [-4.659, 4.483, 0.294], [-6.212, -3.586, 2.193], [-1.553, 4.483, 2.193], [-4.659, -0.897, 2.193], [-6.212, 1.793, 2.193], [-1.553, -0.897, 2.193], [-3.106, 1.793, 2.193], [-4.659, 4.483, 2.193], [-4.659, -2.69, 2.781], [-6.212, 0.0, 2.781], [-3.106, 0.0, 2.781], [-4.659, 2.69, 2.781], [0.0, 0.0, 2.781], [-1.553, 2.69, 2.781], [-3.106, 5.38, 2.781], [-4.657, -2.694, 4.69], [-6.212, 0.0, 4.691], [-3.105, 0.002, 4.693], [-4.656, 2.692, 4.695], [0.0, -0.0, 4.69], [-1.553, 2.692, 4.693], [-3.11, 5.381, 4.691], [-6.211, -3.586, 5.257], [-1.558, 4.488, 5.254], [-4.658, -0.902, 5.252], [-6.21, 1.796, 5.254], [-1.552, -0.896, 5.259], [-3.105, 1.794, 5.262], [-4.659, 4.484, 5.269], [-4.657, -0.911, 7.165], [-6.206, 1.798, 7.173], [-1.561, 4.497, 7.172], [-6.214, -3.586, 7.175], [-1.548, -0.894, 7.179], [-3.103, 1.794, 7.19], [-4.658, 4.484, 7.204], [-6.204, -0.001, 7.703], [-3.11, -0.011, 7.722], [-4.67, -2.695, 7.75], [-1.546, 2.707, 7.721], [-6.207, -5.376, 7.731], [-3.106, 5.393, 7.751], [-4.659, 2.685, 7.742], [-6.186, -0.01, 9.611], [-3.125, -0.023, 9.641], [-4.683, -2.714, 9.694], [-7.751, 2.689, 9.658], [-1.546, 2.743, 9.644], [-3.113, 5.412, 9.706], [-4.658, 2.672, 9.696], [-4.67, -0.916, 10.248], [-4.664, 4.474, 10.233], [-3.07, 1.783, 10.18], [-1.537, 4.536, 10.226], [-6.223, 1.763, 10.234], [-1.554, -0.844, 10.268], [-6.254, -3.596, 10.284], [-1.735, 1.139, 12.357], [-6.871, 0.474, 12.548], [-4.91, -1.315, 12.938], [-4.787, 4.515, 12.807], [-4.379, 1.633, 12.917], [-2.036, 3.754, 13.422], [-5.562, -4.836, 13.389], [-1.996, -1.29, 13.482], [-1.94, 1.252, 14.895], [-4.742, -2.547, 15.121], [-7.545, 0.767, 15.073], [-4.509, 3.425, 15.086], [-1.292, 3.519, 16.41], [-4.662, 0.349, 15.648], [-3.768, 6.088, 16.458], [-7.147, 3.182, 16.484], [-6.772, 0.495, 17.6], [-3.974, 3.171, 17.514], [-5.002, -1.668, 17.727], [-2.234, 1.052, 17.422], [-2.751, 5.105, 18.851], [-5.914, 2.464, 18.983], [-2.905, -0.886, 18.927], [-6.298, -3.609, 18.837], [-2.944, 2.279, 19.855], [-6.247, -0.542, 20.162], [-5.45, 4.866, 20.469], [-2.044, 7.442, 20.475], [-2.708, 4.729, 21.43], [-5.235, 1.882, 21.487], [-6.825, -3.177, 21.335], [-3.59, -0.197, 21.296]]}, "structure_relaxed_in_r2scan": {"lattice_angstrom": [[-1.553, 8.069, 0.0], [-6.212, -5.38, 0.0], [0.837, -3.807, 36.758]], "species": ["Ga", "Ga", "Ga", "Ga", "Ga", "Ga", "Mg", "Mg", "Mg", "Mg", "Mg", "Mg", "N", "N", "N", "N", "N", "N", "N", "Al", "Al", "Al", "Al", "Al", "Al", "Al", "N", "N", "N", "N", "N", "N", "N", "Al", "Al", "Al", "Al", "Al", "Al", "Al", "N", "N", "N", "N", "N", "N", "N", "Al", "Al", "Al", "Al", "Al", "Al", "Al", "N", "N", "N", "N", "N", "N", "N", "Al", "Al", "Al", "Al", "Al", "Al", "Al", "N", "N", "N", "N", "N", "N", "N", "Al", "Al", "Al", "Al", "Al", "Al", "Al", "N", "N", "N", "N", "N", "N", "N", "Al", "Al", "Al", "Al", "Al", "Al", "Al", "N", "N", "N", "N", "N", "N", "N", "Al", "Al", "Al", "Al", "Al", "Al", "Al", "N", "N", "N", "N", "N", "N", "N", "Al", "Al", "Al", "Al", "Al", "Al", "Al", "N", "N", "N", "N", "N", "N", "N", "Al", "Al", "Al", "Al", "Al", "Al", "Al", "Ga", "Ga", "Ga", "Ga", "Mg", "Mg", "Mg", "Mg", "Ga", "Ga", "Ga", "Ga", "Mg", "Mg", "Mg", "Mg", "Ga", "Ga", "Ga", "Ga", "Ga", "Ga", "Ga", "Ga", "Mg", "Mg", "Mg", "Mg", "Ga", "Ga", "Ga", "Ga"], "cartesian_positions_angstrom": [[-4.543, -0.984, -13.818], [-3.343, 1.953, -14.015], [-5.959, 2.16, -14.051], [-1.788, 4.14, -13.996], [-6.016, -3.594, -14.099], [-1.983, -1.759, -14.008], [-1.533, 6.205, -12.09], [-1.798, 0.498, -12.3], [-3.106, 3.631, -11.78], [-4.694, 0.864, -11.865], [-6.231, -1.886, -11.859], [-6.338, 3.613, -11.827], [0.011, -0.017, -10.308], [-6.18, -0.001, -10.321], [-4.661, 2.716, -10.35], [-1.556, 2.742, -10.281], [-4.742, -2.747, -10.283], [-3.108, 0.053, -10.321], [-3.069, 5.329, -10.275], [-1.579, -0.922, -9.73], [-4.612, -0.936, -9.696], [-4.679, 4.531, -9.665], [-6.212, 1.788, -9.641], [-3.085, 1.807, -9.645], [-6.279, -3.616, -9.616], [-1.525, 4.507, -9.598], [-1.557, -0.902, -7.8], [-6.206, 1.793, -7.761], [-4.649, -0.905, -7.787], [-4.668, 4.487, -7.77], [-6.232, -3.596, -7.736], [-3.111, 1.806, -7.758], [-1.535, 4.491, -7.724], [-3.101, -0.002, -7.188], [-4.668, -2.692, -7.173], [-3.11, 5.385, -7.179], [-4.66, 2.7, -7.164], [-1.565, 8.056, -7.173], [-6.188, -0.002, -7.161], [-1.559, 2.694, -7.148], [-4.663, -2.691, -5.274], [-6.204, 0.002, -5.269], [-3.106, 0.001, -5.284], [-4.66, 2.693, -5.272], [-0.003, -0.009, -5.276], [-1.555, 2.691, -5.261], [-3.107, 5.382, -5.278], [-6.214, -3.592, -4.679], [-1.552, 4.487, -4.679], [-4.655, -0.898, -4.677], [-6.212, 1.794, -4.676], [-1.557, -0.897, -4.678], [-3.108, 1.792, -4.677], [-4.659, 4.486, -4.678], [-6.212, -3.586, -2.781], [-1.553, 4.483, -2.781], [-4.659, -0.897, -2.781], [-6.212, 1.793, -2.781], [-1.553, -0.897, -2.781], [-3.106, 1.793, -2.781], [-4.659, 4.483, -2.781], [-4.659, -2.69, -2.193], [-6.212, 0.0, -2.193], [-3.106, 0.0, -2.193], [-4.659, 2.69, -2.193], [0.0, 0.0, -2.193], [-1.553, 2.69, -2.193], [-3.106, 5.38, -2.193], [-4.659, -2.69, -0.294], [-6.212, 0.0, -0.294], [-3.106, 0.0, -0.294], [-4.659, 2.69, -0.294], [0.0, 0.0, -0.294], [-1.553, 2.69, -0.294], [-3.106, 5.38, -0.294], [-6.212, -3.586, 0.294], [-1.553, 4.483, 0.294], [-4.659, -0.897, 0.294], [-6.212, 1.793, 0.294], [-1.553, -0.897, 0.294], [-3.106, 1.793, 0.294], [-4.659, 4.483, 0.294], [-6.212, -3.586, 2.193], [-1.553, 4.483, 2.193], [-4.659, -0.897, 2.193], [-6.212, 1.793, 2.193], [-1.553, -0.897, 2.193], [-3.106, 1.793, 2.193], [-4.659, 4.483, 2.193], [-4.659, -2.69, 2.781], [-6.212, 0.0, 2.781], [-3.106, 0.0, 2.781], [-4.659, 2.69, 2.781], [0.0, 0.0, 2.781], [-1.553, 2.69, 2.781], [-3.106, 5.38, 2.781], [-4.655, -2.695, 4.674], [-6.209, 0.002, 4.675], [-3.104, 0.001, 4.676], [-4.654, 2.692, 4.679], [0.003, -0.0, 4.675], [-1.553, 2.692, 4.678], [-3.11, 5.381, 4.673], [-6.21, -3.586, 5.271], [-1.556, 4.49, 5.266], [-4.656, -0.903, 5.266], [-6.206, 1.796, 5.272], [-1.551, -0.897, 5.272], [-3.105, 1.793, 5.279], [-4.656, 4.483, 5.286], [-4.652, -0.911, 7.154], [-6.201, 1.799, 7.168], [-1.559, 4.501, 7.155], [-6.212, -3.582, 7.163], [-1.548, -0.899, 7.165], [-3.104, 1.792, 7.182], [-4.655, 4.48, 7.193], [-6.201, -0.006, 7.736], [-3.103, -0.015, 7.758], [-4.664, -2.696, 7.782], [-1.546, 2.713, 7.744], [-6.21, -5.377, 7.756], [-3.103, 5.39, 7.792], [-4.656, 2.687, 7.787], [-6.181, -0.016, 9.611], [-3.107, -0.023, 9.647], [-4.678, -2.711, 9.69], [-7.752, 2.696, 9.642], [-1.545, 2.757, 9.629], [-3.114, 5.407, 9.706], [-4.653, 2.672, 9.721], [-4.655, -0.912, 10.29], [-4.668, 4.485, 10.305], [-3.051, 1.778, 10.213], [-1.533, 4.545, 10.295], [-6.238, 1.759, 10.255], [-1.535, -0.848, 10.348], [-6.255, -3.59, 10.299], [-1.658, 1.337, 12.347], [-6.928, 0.655, 12.537], [-4.816, -1.005, 12.906], [-4.76, 4.686, 12.85], [-4.291, 1.762, 12.927], [-2.009, 3.895, 13.45], [-5.476, -4.743, 13.298], [-1.913, -1.126, 13.403], [-1.554, 1.27, 14.885], [-4.866, -2.443, 14.947], [-7.504, 0.918, 15.006], [-4.362, 3.47, 15.038], [-1.26, 3.601, 16.425], [-4.498, 0.487, 15.563], [-3.72, 6.064, 16.316], [-7.01, 3.307, 16.396], [-6.614, 0.576, 17.428], [-3.835, 3.285, 17.469], [-4.857, -1.597, 17.504], [-2.166, 1.12, 17.357], [-2.579, 5.187, 18.749], [-5.828, 2.555, 18.72], [-2.768, -0.836, 18.803], [-6.139, -3.484, 18.698], [-2.589, 2.434, 19.783], [-6.093, -0.694, 19.997], [-5.134, 4.878, 20.364], [-1.863, 7.424, 20.283], [-2.423, 4.734, 21.422], [-5.149, 1.824, 20.995], [-6.369, -3.253, 21.264], [-3.354, -0.021, 21.179]]}}], "notes_on_the_results": {"notes": ["the search could add or remove atoms at the chemical potentials given, as if from a reservoir, and the interface energy includes what that gained; had the two crystals been their only source, with pure elements left over, the same cells would give 1.62 J/m², or less if those elements reacted in turn"]}, "run_times": ["structure search with the learned potential PET-MAD, 2 runs (170 to 175 atoms): 580 to 683 s each on 16 vCPUs (AMD EPYC, Intel Xeon).", "r²SCAN relaxation in our DFT code, 2 runs (170 to 175 atoms): 177 to 410 s each on 16 vCPUs (AMD EPYC, Intel Xeon).", "r²SCAN single point in our DFT code (175 atoms): 772 s on 16 vCPUs (Intel Xeon).", "r²SCAN single point in our DFT code (170 atoms): 140 s on 16 vCPUs (Intel Xeon)."]}